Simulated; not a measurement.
{"formula": "Mg2In2Se4S", "space_group": "P-3m1", "property": "band gap", "method": {"name": "HSE06, without phonons or spin–orbit coupling, but for the values that name the coupling", "program": "dft", "known_error": "In our tests on 150 semiconductors to which it gave 1 to 4 eV, HSE06 missed the measured gap by 0.3 eV on average, and was up to about 1 eV too narrow in ionic ones."}, "notes": ["The change that spin–orbit coupling makes to the gap is from HSE06 made self-consistent with it.", "In our tests on 16 gaps under 4 eV, HSE06 with the coupling was 0.2 eV narrower than measured on average, and it can be 1 eV narrower in an ionic crystal."], "values": {"band_gap_eV": 1.67, "gap_type": "direct", "valence_top_at": "Γ", "conduction_bottom_at": "Γ", "least_direct_gap_eV": 1.67, "band_gap_with_spin_orbit_eV": 1.54, "least_direct_gap_with_spin_orbit_eV": 1.54}, "structure": {"cell": {"a": 3.977, "c": 16.321}, "sites": [["Mg", "2d", "1/3", "2/3", 0.0901], ["In", "2d", "1/3", "2/3", 0.6745], ["Se", "2d", "1/3", "2/3", 0.403], ["Se", "2d", "1/3", "2/3", 0.8271], ["S", "1a", 0, 0, 0]], "relaxed_in": "r²SCAN+rVV10", "starting_structure": "a calculated one, made by putting other elements into a structure from the Materials Project or the Crystallography Open Database and relaxing it with the learned potential PET-OMat"}, "ground_state": {"method": "r²SCAN+rVV10", "program": "dft", "energy_above_hull_meV_per_atom": 38, "band_gap_eV": 1.24, "magnetic_order": "none"}, "run_times": {"this_property": ["HSE06 single point with band energies, 2 runs (9 atoms): 29 s (72 k-points, bands at 1 k-point) and 36 s (98 k-points, bands at 3 k-points) on 16 vCPUs (AMD EPYC).", "r²SCAN+SOC single point with band energies (9 atoms, 36 k-points, with a search for the band edges over many further k-points): 9 s on 16 vCPUs (AMD EPYC).", "HSE06+SOC single point (9 atoms, 72 k-points): 1.8 min on 16 vCPUs (AMD EPYC).", "r²SCAN single point, 2 runs (9 atoms): 11 s (72 k-points) and 12 s (225 k-points) on 4 vCPUs (AMD EPYC).", "r²SCAN single point with band energies, 2 runs (9 atoms, 72 k-points): 10 s (bands at 3 k-points) and 14 s (bands at 55 k-points) on 4 vCPUs (AMD EPYC).", "Together these used 51 vCPU-minutes."]}}